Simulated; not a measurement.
{"formula": "MgMn6Nb4O18", "space_group": "P3", "property": "relaxed structure and formation energy", "method": {"name": "r²SCAN+U (U = 1.7 eV on Mn)", "program": "dft", "known_error": "On oxides and halides with a U in our tests, it missed measured formation enthalpies by 0.03 eV per atom and volumes by 1% on average. Its competing phases and elements may have used any of our builds. Put on one zero, their energies agreed within 0.13 meV per atom in nine of ten, but about one magnetic run in fifty ended in another state."}, "notes": ["A learned potential took the relaxation's first steps, and DFT finished it. No distortion of lower symmetry was looked for, except any that an order of spins or orbitals brings, so the crystal may be unstable against one.", "The hull is built from a list of measured and predicted phases of these elements, in the same method. Most of those were relaxed by a learned potential and then loosely by DFT, which in a few left the potential's cell as it was.", "The energies of the metals with a U, and of O₂, F₂ and Cl₂, each have a shift that is fitted to measured formation enthalpies.", "A label such as Mn1 counts that element's sites, in the structure's order.", "The formation energy is relative to hcp Mg, Mn's fitted energy, bcc Nb and O₂'s fitted energy.", "In our tests on oxides of divalent Mn or Ni, the gap in r²SCAN with a U was mostly too narrow, by up to 1.8 eV.", "r²SCAN+U can choose the wrong magnetic order, or give one to a crystal that really has none."], "caution": "Some of these results are doubtful; see the notes after them.", "values": {"formation_energy_eV_per_atom": -2.54, "energy_above_hull_meV_per_atom": 86, "band_gap_eV": 0.55, "gap_is_direct": false, "least_direct_gap_eV": 0.58, "density_g_per_cm3": 4.92, "volume_Å3_per_atom": 11.79, "magnetic_order": "ferrimagnetic", "kind_of_order_is_decided_in_this_method": false, "net_moment_μB_per_formula_unit": 2.0, "dimensions_of_bonding": 3, "is_polar": true, "nearest_neighbours_Å": {"Mn–O": 1.84, "Nb–O": 1.85, "Mg–O": 2.01}, "neighbours": {"Mg": "6 O (3 at 2.01 and 3 at 2.17 Å) [MgO₆ octahedron, angles 81 to 102°]", "Mn1": "6 O (3 at 2.06 and 3 at 2.26 Å) [MnO₆ octahedron, angles 78 to 101°]", "Mn2": "6 O (3 at 2.15 and 3 at 2.29 Å) [MnO₆ octahedron]", "Mn3": "6 O (3 at 2.14 and 3 at 2.23 Å) [MnO₆ octahedron]", "Mn4": "6 O (3 at 1.84 and 3 at 2.09 Å) [MnO₆ octahedron, uneven bonds, angles 79 to 101°]", "Mn5": "6 O (3 at 2.07 and 3 at 2.18 Å) [MnO₆ octahedron, angles 79 to 95°]", "Mn6": "6 O (3 at 2.01 and 3 at 2.65 Å)", "Nb1": "6 O (3 at 1.89 and 3 at 2.16 Å) [NbO₆ octahedron, uneven bonds, angles 73 to 106°]", "Nb2": "6 O (3 at 1.85 and 3 at 2.26 Å) [NbO₆ octahedron, uneven bonds, angles 70 to 101°]", "Nb3 and Nb4": "6 O at 1.90 to 2.12 Å [NbO₆ octahedron, uneven bonds, angles 74 to 104°]", "O1": "1 Nb at 1.89 Å, 1 Mg at 2.17 Å and 2 Mn at 2.23 and 2.26 Å", "O2": "1 Nb at 1.96 Å and 3 Mn (1 at 2.09, 1 at 2.18 and 1 at 2.29 Å)", "O3": "1 Nb at 1.90 Å and 3 Mn (1 at 2.07, 1 at 2.15 and 1 at 2.65 Å)", "O4": "1 Nb at 1.85 Å and 2 Mn at 2.06 and 2.14 Å", "O5": "1 Mn at 2.01 Å, 1 Mg at 2.01 Å and 2 Nb at 2.12 and 2.16 Å", "O6": "1 Mn at 1.84 Å and 2 Nb at 2.05 and 2.26 Å"}, "shortest_distances_of_other_pairs_Å": {"Mn–Mn": 2.84, "Mg–Mn": 2.96, "Mn–Nb": 3.06, "Nb–Nb": 3.08, "Mg–Nb": 3.09}, "lowest_mixture_of_other_formulas": [{"formula": "MnNb2O6", "space_group": "Pbcn", "share_of_atoms": 0.414, "formation_energy_eV_per_atom": -2.861, "structure_is_from": "the Materials Project"}, {"formula": "Mn3O4", "space_group": "I4_1/amd", "share_of_atoms": 0.241, "formation_energy_eV_per_atom": -2.061}, {"formula": "Mn4Nb2O9", "space_group": "P-3c1", "share_of_atoms": 0.215, "formation_energy_eV_per_atom": -2.533, "structure_is_from": "the Materials Project"}, {"formula": "Mg4Nb2O9", "space_group": "P-3c1", "share_of_atoms": 0.129, "formation_energy_eV_per_atom": -3.09, "structure_is_from": "the Materials Project"}], "energy_above_that_mixture_meV_per_atom": 86}, "structure": {"cell": {"a": 5.217, "c": 14.501}, "sites": [["Mg", "1a", 0, 0, 0.0111], ["Mn", "1a", 0, 0, 0.2149], ["Mn", "1a", 0, 0, 0.6998], ["Mn", "1b", "1/3", "2/3", 0.1955], ["Mn", "1b", "1/3", "2/3", 0.5133], ["Mn", "1b", "1/3", "2/3", 0.7094], ["Mn", "1b", "1/3", "2/3", 0.9198], ["Nb", "1c", "2/3", "1/3", 0.0577], ["Nb", "1c", "2/3", "1/3", 0.3393], ["Nb", "1c", "2/3", "1/3", 0.5519], ["Nb", "1c", "2/3", "1/3", 0.8446], ["O", "3d", -0.0127, 0.3093, 0.1083], ["O", "3d", 0.0237, 0.6583, 0.6069], ["O", "3d", 0.3458, 0.0109, 0.7835], ["O", "3d", 0.3596, 0.3429, 0.2792], ["O", "3d", 0.3727, 0.3115, 0.9497], ["O", "3d", 0.4223, 0.0165, 0.4555]], "relaxed_in": "r²SCAN+U (U = 1.7 eV on Mn)", "before_relaxation": {"source": "a calculated one from the Materials Project", "space_group": "P3", "cell": {"a": 5.344, "c": 14.531}, "sites": [["Mg", "1a", 0, 0, 0], ["Mn", "1a", 0, 0, 0.2105], ["Mn", "1a", 0, 0, 0.6928], ["Mn", "1b", "1/3", "2/3", 0.2059], ["Mn", "1b", "1/3", "2/3", 0.5154], ["Mn", "1b", "1/3", "2/3", 0.7197], ["Mn", "1b", "1/3", "2/3", 0.984], ["Nb", "1c", "2/3", "1/3", 0.0568], ["Nb", "1c", "2/3", "1/3", 0.3406], ["Nb", "1c", "2/3", "1/3", 0.5534], ["Nb", "1c", "2/3", "1/3", 0.8395], ["O", "3d", 0.0037, 0.3262, 0.1045], ["O", "3d", 0.0276, 0.6571, 0.6076], ["O", "3d", 0.3448, 0.0273, 0.7778], ["O", "3d", 0.3583, 0.3351, 0.2773], ["O", "3d", 0.378, 0.3161, 0.9509], ["O", "3d", 0.4276, 0.0232, 0.4547]]}}, "notes_on_the_results": {"notes": ["The crystal's relaxation moved far from the starting structure.", "Through its 6 O, Mg shares a face with 1 Mn, edges with 3 Nb, and corners with 6 Mn and 3 Nb. Through its 6 O, each Mn shares faces with 0 to 1 Mg and 0 to 2 Mn, edges with 0 to 3 Mn and 0 to 3 Nb, and corners with 0 to 3 Mg, 0 to 6 Mn (Mn–O–Mn 132 to 135°) and 3 to 6 Nb. Through its 6 O, each Nb shares a face with 1 Nb, edges with 0 to 3 Mg and 0 to 3 Mn, and corners with 0 to 3 Mg and 6 to 9 Mn.", "No other structure of this formula was found to lie lower.", "The magnetic order is undecided, since the lowest states are too close to rank with confidence.", "Occupations of the d shells' natural orbitals, out of 1 for each spin, with U = 1.7 eV on Mn: Mn1, majority 0.99 × 3, 0.97 × 2 and minority 0.10 × 2, 0.04 × 3; Mn2, majority 0.99 × 3, 0.97 × 2 and minority 0.09 × 2, 0.03 × 3; Mn3, majority 0.99 × 3, 0.98 × 2 and minority 0.09 × 2, 0.03 × 3; Mn4, majority 0.99 × 3, 0.52 × 2 and minority 0.29 × 2, 0.14 × 2, 0.11. Other sites are left out.", "The band gap is indirect, from a point near k = (0.67, −0.33, 0.11) to M. Both edges of the gap belong to the minority spin. The least direct gap within one spin lies at M. Here k is in the reciprocal axes of the conventional cell."]}, "run_times": {"relaxation_and_ground_state": ["The learned potential PET-OMat, first guess at the structure, which DFT may not use (29 atoms): 14 s on 4 vCPUs (AMD EPYC).", "r²SCAN+U single point, 83 runs (spin-polarised): from 14 s (29 atoms, 36 k-points) to 3.1 min (58 atoms, 36 k-points, light settings) on 16 vCPUs, summing to 62 min.", "r²SCAN+U search for the lowest filling of the orbitals, 2 runs (29 atoms, 9 k-points, spin-polarised, light settings): 2.8 to 3.0 min each on 4 vCPUs (Intel Xeon).", "r²SCAN+U relaxation, 7 runs (spin-polarised): from 49 s (29 atoms, 75 k-points, 8 steps) to 3.3 min (58 atoms, 36 k-points, 16 steps) on 16 vCPUs, summing to 11 min.", "r²SCAN+U single point with band energies, 2 runs (29 atoms, 150 k-points, spin-polarised): 70 s (bands at 15 k-points) and 1.9 min (bands at 72 k-points) on 16 vCPUs (Intel Xeon).", "Together these used 21 vCPU-hours."]}}